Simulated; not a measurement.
{"formula": "Mn3ICl7", "space_group": "Cm", "property": "band gap", "method": {"name": "HSE06, without phonons or spin–orbit coupling", "program": "dft", "known_error": "In our tests HSE06 and r²SCAN disagreed on which magnets are half-metals, as on Co₂MnSi and Co₂FeSi, and we have no test of one spin's gap against measurement."}, "notes": ["HSE06 exaggerates a metal's splitting of the spins, and can make a half-metal of one that really has no such gap, or no moments.", "The calculation keeps the crystal's symmetry, so it could miss a gap that needs orbitals or charges to order, or atoms to pair.", "The remaining notes are on the crystal's structure and ground state.", "r²SCAN+U+rVV10 can choose the wrong magnetic order, or give one to a crystal that really has none."], "caution": "The crystal's structure or ground state is in some doubt; see the notes after the results.", "values": {"band_gap_eV": 0.0, "gap_of_one_spin_eV": 1.92, "sizes_of_the_largest_moments_within_atomic_spheres_μB": {"Mn": 4.24, "I": 0.21}}, "structure": {"cell": {"a": 12.941, "b": 7.178, "c": 7.034, "beta": 122.88}, "sites": [["Mn", "2a", 0, 0, 0], ["Mn", "4b", 0.2461, 0.2442, 0.0004], ["I", "2a", 0.7188, 0, 0.6758], ["Cl", "2a", 0.2526, 0, 0.2554], ["Cl", "2a", 0.2483, 0, 0.7689], ["Cl", "2a", 0.7434, 0, 0.2184], ["Cl", "4b", 0.0099, 0.226, 0.7812], ["Cl", "4b", 0.4817, 0.2746, 0.2111]], "relaxed_in": "r²SCAN+U+rVV10 (U = 1.7 eV on Mn)", "starting_structure": "a calculated one from the Alexandria database"}, "ground_state": {"method": "r²SCAN+U+rVV10", "program": "dft", "energy_above_hull_meV_per_atom": 133, "band_gap_eV": 0.0, "band_gap_with_spin_orbit_eV": 0.0, "magnetic_order": "ferrimagnetic", "kind_of_order_is_decided_in_this_method": false}, "notes_on_the_results": {"notes": ["It is a half-metal in HSE06: the minority spin has a gap of 1.92 eV, with the Fermi level about 0.8 eV above the gap's lower edge.", "In r²SCAN+U+rVV10 it is a half-metal too.", "The remaining notes are on the crystal's structure and ground state.", "The magnetic order is undecided, since the lowest states are too close to rank with confidence.", "The crystal comes out as a metal with its U, which suits insulators: a U favours moments, and an order of charges or orbitals that would open a gap can be missed."]}, "run_times": {"this_property": ["HSE06 single point with band energies, 2 runs (11 atoms, 60 k-points, bands at 8 k-points, spin-polarised): 2.0 to 2.5 min each on 16 vCPUs (Intel Xeon).", "PBEsol+U single point, 2 runs (11 atoms, 2×2×2 k-mesh, spin-polarised): 11 to 12 s each on 4 vCPUs (Intel Xeon).", "PBEsol+U search for the lowest filling of the orbitals (11 atoms, 2×2×2 k-mesh, spin-polarised, light settings): 13 s on 4 vCPUs (Intel Xeon).", "Together these used 74 vCPU-minutes."]}}